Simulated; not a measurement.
{"formula": "K2Co3V2O8(OH)2", "space_group": "C2/m", "property": "effective masses", "method": {"name": "r²SCAN+U without spin–orbit coupling or phonons, as the bare bands' conductivity masses, averaged over each edge's carriers at 300 K", "program": "The DFT code and BoltzTraP2 26.3.1"}, "notes": ["A carrier's mass is the harmonic mean over directions.", "The distance to the next band is the least at one k-point, among the states within 0.1 eV of the edge.", "The masses are averaged over magnetic domains.", "The moments are held in their order, which a real crystal may have lost at 300 K. Another order, even of nearly the same energy, can halve or double a heavy mass.", "Values are capped at 50 mₑ. A heavier mass is only rough, and the interpolation's noise can make it far too light.", "These masses can depend strongly on the U, and with the same U two codes differed by a quarter in one of our tests. Real carriers in such a crystal may hop as small polarons, which are left out.", "The remaining notes are on the crystal's structure and ground state.", "In our tests on oxides, the gap in r²SCAN with a U missed measured ones by 0.5 eV on average, and was about as often too wide as too narrow.", "r²SCAN+U can choose the wrong magnetic order, or give one to a crystal that really has none."], "caution": "Some of these results are doubtful; see the notes after them.", "structure": {"cell": {"a": 15.1, "b": 5.97, "c": 5.25, "beta": 104.72}, "sites": [["K", "4i", 0.2352, 0, 0.2949], ["Co", "2a", 0, 0, 0], ["Co", "4h", 0, 0.261, 0.5], ["V", "4i", 0.3818, 0, 0.9112], ["O", "4i", 0.0704, 0, 0.7158], ["O", "4i", 0.2665, 0, 0.8213], ["O", "4i", 0.4174, 0, 0.2534], ["O", "8j", 0.0823, 0.2613, 0.2222], ["H", "4i", 0.1369, 0, 0.7523]], "relaxed_in": "r²SCAN+U (U = 2.3 eV on Co and 1 eV on V)", "starting_structure": "a calculated one from the Open Quantum Materials Database"}, "values": {"electron_mass_mₑ": 17, "electron_masses_by_direction_mₑ": {"along c": 8.8, "normal to the bc plane": 31, "along b": 34}, "electron_density_of_states_mass_mₑ": 16, "effective_density_of_conduction_states_at_300_K_per_cm3": 1.6e+21, "distance_to_the_next_conduction_band_of_its_spin_eV": 0.0, "hole_mass_mₑ": 16, "hole_masses_by_direction_mₑ": {"at 2° from c": 6.9, "at 2° from the normal to the bc plane": 44, "along b": "over 50"}, "hole_density_of_states_mass_mₑ": 10, "effective_density_of_valence_states_at_300_K_per_cm3": 8.1e+20, "distance_to_the_next_valence_band_of_its_spin_eV": 0.01}, "ground_state": {"method": "r²SCAN+U", "program": "dft", "energy_above_hull_meV_per_atom": 0, "magnetic_order": "antiferromagnetic"}, "notes_on_the_results": {"notes": ["Holes: 6.90 mₑ at 2° from c, 44.1 at 2° from the normal to the bc plane and 56 along b, with a harmonic mean of 16.2. Their density-of-states mass, with all bands and valleys, is 10.2 mₑ. At the edge's own wavevector, the next band of its spin lies 0.12 eV lower. Among the states within 0.1 eV of the edge, that vertical distance falls to about 0.01 eV.", "The magnetic cell is twice as large as the crystal's primitive cell. That folds the bands, so the next band can be the same one, brought from another wavevector."], "on_the_method": {"known_error": "We have no test on magnets or on bands as narrow as its electrons' and holes', whose masses depend strongly on the functional and the U, and whose real carriers often hop as small polarons."}}, "run_times": {"this_property": ["r²SCAN+U single point with band energies, 8 runs (38 atoms, 105 k-points, spin-polarised): from 74 s (bands at 14 k-points) to 2.6 min (bands at 155 k-points) on 16 vCPUs (AMD EPYC), summing to 16 min.", "BoltzTraP2, band interpolation and Boltzmann transport (38 atoms, 34 bands, 344 irreducible k-points): 9 s on 4 vCPUs (Intel Xeon).", "Together these used 4.4 vCPU-hours."]}}